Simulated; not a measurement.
{"formula": "UOBr4", "space_group": "I4/m", "property": "refractive index and optical absorption", "method": {"name": "r²SCAN+rVV10 by independent particles, moved to HSE06's gap, without excitons, local fields, phonons or spin–orbit coupling", "program": "dft", "known_error": "In our tests on 54 crystals with direct gaps over 1.2 eV, it missed the refractive index measured below the gap by 3% on average, while Abbe numbers were about a quarter too high, and absorption near the edge was often only half the measured."}, "notes": ["The onsets share the error of HSE06's gap. In our three tests on gaps that end in an empty f level, HSE06 without spin–orbit coupling lay 0 to 1.1 eV above the measured optical gap.", "The remaining notes are on the crystal's structure and ground state.", "Where empty 5f levels set the gap, that in r²SCAN+rVV10 can be far narrower than a hybrid functional's, and we haven't tested it against measurement.", "With spin–orbit coupling a gap in r²SCAN+rVV10 is usually too narrow, so it needn't be nearer the real one than the gap without."], "caution": "Some of these results are doubtful; see the notes after them.", "values": {"refractive_index_at_long_wavelengths": 2.19, "electronic_permittivity": 4.8, "refractive_index_at_589_nm": 2.42, "refractive_index_at_589_nm_by_polarisation": {"across c": 2.56, "along c": 2.11}, "birefringence_at_long_wavelengths": 0.305, "birefringence_at_589_nm": 0.453, "abbe_number": null, "onset_of_direct_absorption_at_1_per_μm_eV": 2.48, "onset_above_band_gap_eV": 0.3, "onset_of_direct_absorption_at_10_per_μm_eV": 2.86, "direct_absorption_at_589_nm_per_μm": 0, "efficiency_of_an_ideal_solar_cell_0.5_μm_thick_by_direct_absorption_percent": 9.7}, "structure": {"cell": {"a": 9.433, "c": 4.08}, "sites": [["U", "2a", 0, 0, 0], ["O", "2b", 0, 0, 0.5], ["Br", "8h", 0.0729, 0.2694, 0]], "relaxed_in": "r²SCAN+rVV10", "starting_structure": "a calculated one, made by putting other elements into a structure from the Materials Project or the Crystallography Open Database and relaxing it with the learned potential PET-OMat"}, "ground_state": {"method": "r²SCAN+rVV10", "program": "dft", "energy_above_hull_meV_per_atom": 9, "magnetic_order": "none"}, "notes_on_the_results": {"notes": ["Every transition is moved up by 1.20 eV, which makes the least direct gap 2.35 eV, as in HSE06. The band gap in HSE06 is 2.18 eV, and without phonons nothing is absorbed between the two.", "The transition across r²SCAN+rVV10's least direct gap, at Γ, is forbidden or nearly so: its Kane energy 2|p|²/m is under 0.01 eV. No transition at that point up to 3.0 eV higher has a mean Kane energy of 1 eV.", "Some polarisation reaches 1 per μm at 2.47 eV, and at 2.68 eV all of them do, a spread of 0.21 eV. By axis, it is first reached at 2.47 eV across c and 2.68 eV along c. In between, the strongest absorption falls back to 0.21 per μm, at 2.61 eV.", "Up to 9 eV, the mean ε₂, smoothed by 0.1 eV, has 5 peaks, of which the lowest in energy and the most prominent are 6.5 at 3.2 eV, 5.1 at 5.8 eV, 3.4 at 7.2 eV and 3.5 at 7.9 eV.", "The mean index rises by 0.2913 from 656 to 486 nm, for an Abbe number of 4.9, which doesn't count, since the crystal absorbs at or near those wavelengths.", "Sunlight (AM1.5G) offers 11.0 mA/cm² above the band gap of 2.18 eV, of which a film 500 nm thick on a mirror, with no reflection at its front, absorbs 5.7 by direct transitions. With only the radiative loss of a perfect absorber with that gap, a film's efficiency would be 9.7%. That is as uncertain as the absorption near the edge.", "The shift exceeds the gap that it corrects, so the strength of the absorption near the edge is uncertain. Local fields would lower the index and the absorption most for light polarised perpendicular to its chains. With an empty 5f shell, the real absorption can begin far under HSE06's gap. UO₃'s begins about 1 eV under it (Wei et al., Chem. Sci. 16, 6744, 2025), and uranyl salts absorb from 2.5 eV (Skrodzki et al., Sci. Rep. 8, 11629, 2018), though our HSE06 gives UO₂F₂ a gap of 5.0 eV. If p, d or f levels of uranium form a band edge, spin–orbit coupling mixes them, which can brighten a weak or forbidden transition, though not one that parity forbids, and can shrink the spread between polarisations. r²SCAN+rVV10 misplaces the f levels of uranium, so the transitions from or to them are unreliable.", "Spin–orbit coupling, which is left out, narrows the least direct gap by 0.23 eV, and may move the onsets by as much."]}, "run_times": {"this_property": ["HSE06 single point with band energies (6 atoms, 81 k-points, bands at 6 k-points): 53 s on 16 vCPUs (AMD EPYC).", "r²SCAN+rVV10 single point with independent-particle optics (6 atoms, 81 k-points, 69 bands, k·p interpolation between the k-points): 16 s on 4 vCPUs (AMD EPYC).", "r²SCAN+rVV10 single point with independent-particle optics (6 atoms, 81 k-points, 1 k-point for the optics, 23 empty bands): 14 s on 4 vCPUs (AMD EPYC).", "Together these used 16 vCPU-minutes."]}}